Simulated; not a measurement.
{"formula": "Cs2RbAg3Bi2", "space_group": "R-3m", "property": "effective masses", "method": {"name": "r²SCAN+rVV10 without spin–orbit coupling or phonons, as the bare bands' conductivity masses, averaged over each edge's carriers at 300 K", "program": "The DFT code and BoltzTraP2 26.3.1", "known_error": "Without spin–orbit coupling, masses in compounds of Tl, Pb, Bi, Po or At can be far off, and in our tests on two lead chalcogenides were about four times the measured ones or more."}, "notes": ["A carrier's mass is the harmonic mean over directions.", "The distance to the next band is the least at one k-point, among the states within 0.1 eV of the edge.", "Spin–orbit coupling on its heavy atoms can change the masses markedly.", "Coordinates of k are in the reciprocal axes of the conventional cell.", "The remaining notes are on the crystal's structure and ground state.", "The gap in r²SCAN+rVV10 is typically 20 to 30% too narrow, by our tests.", "With spin–orbit coupling a gap in r²SCAN+rVV10 is usually too narrow, so it needn't be nearer the real one than the gap without."], "structure": {"cell": {"a": 6.612, "c": 23.22}, "sites": [["Cs", "6c", 0, 0, 0.4161], ["Rb", "3a", 0, 0, 0], ["Ag", "9d", 0.5, 0, 0.5], ["Bi", "6c", 0, 0, 0.2541]], "relaxed_in": "r²SCAN+rVV10", "starting_structure": "a calculated one from the Open Quantum Materials Database"}, "values": {"electron_mass_mₑ": 0.38, "electron_masses_by_direction_mₑ": {"in the ab plane": 0.28, "along c": 1.3}, "electron_density_of_states_mass_mₑ": 0.47, "effective_density_of_conduction_states_at_300_K_per_cm3": 8e+18, "conduction_bottom_at": "zone-boundary point k = (0, 0, 1.5)", "distance_to_the_next_conduction_band_eV": 0.46, "hole_mass_mₑ": 0.89, "hole_masses_by_direction_mₑ": {"in the ab plane": 0.86, "along c": 0.94}, "hole_density_of_states_mass_mₑ": 3.5, "effective_density_of_valence_states_at_300_K_per_cm3": 1.7e+20, "valence_top_at": "near k = (0.22, 0.39, 1)", "distance_to_the_next_valence_band_eV": 0.1}, "ground_state": {"method": "r²SCAN+rVV10", "program": "dft", "energy_above_hull_meV_per_atom": 40, "magnetic_order": "none"}, "run_times": {"this_property": ["r²SCAN+rVV10 single point with band energies, 2 runs (8 atoms, 36 k-points): 4 s (bands at 1 k-point) and 9 s (bands at 28 k-points) on 4 vCPUs.", "r²SCAN+rVV10 single point with band energies, 5 runs (8 atoms, 36 k-points): from 8 s (bands at 197 k-points) to 21 s (bands at 320 k-points) on 16 vCPUs (Intel Xeon), summing to 75 s.", "BoltzTraP2, band interpolation and Boltzmann transport (8 atoms, 5 bands, 599 irreducible k-points): 15 s on 4 vCPUs (Intel Xeon).", "Together these used 22 vCPU-minutes."]}}